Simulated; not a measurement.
{"formula": "Mg4FeO5", "space_group": "P-1", "property": "magnetic ground state among collinear orders", "method": {"name": "r²SCAN+U (U = 2.5 eV on Fe)", "program": "dft", "known_error": "On oxides and halides with a U in our tests, it told rightly whether a magnet has a net moment or is an antiferromagnet in 158 of 184, missed measured ordered moments by 0.3 μB on average, and gave an order to 10 of 11 that really have none. Its competing phases and elements may have used any of our builds. Put on one zero, their energies agreed within 0.13 meV per atom in nine of ten, but about one magnetic run in fifty ended in another state."}, "notes": ["The moments are spins alone, and a site's is that within a sphere whose radius is about 0.4 of its atom's shortest bond.", "A label such as O5 counts that element's sites, in the structure's order.", "The crystal's structure is within 0.1 Å of space group C2/m.", "In our tests on oxides, the gap in r²SCAN with a U missed measured ones by 0.5 eV on average, and was about as often too wide as too narrow.", "With a U, an order of the d orbitals can distort a crystal far more than it really does."], "caution": "Some of these results are doubtful; see the notes after them.", "structure": {"cell": {"a": 3, "b": 5.154, "c": 12.431, "alpha": 95.15, "beta": 96.93, "gamma": 90.11}, "sites": [["Mg", "2i", 0.0495, 0.3542, 0.0986], ["Mg", "2i", 0.1489, 0.0621, 0.2961], ["Mg", "2i", 0.3513, 0.4374, 0.7043], ["Mg", "2i", 0.4505, 0.1456, 0.9014], ["Fe", "2i", 0.2488, 0.7478, 0.5001], ["O", "1a", 0, 0, 0], ["O", "1e", 0.5, 0.5, 0], ["O", "2i", 0.099, 0.7088, 0.1972], ["O", "2i", 0.1967, 0.4193, 0.3918], ["O", "2i", 0.3036, 0.0806, 0.6074], ["O", "2i", 0.4009, 0.7913, 0.8028]], "relaxed_in": "r²SCAN+U (U = 2.5 eV on Fe)", "starting_structure": "a calculated one from the Materials Project"}, "values": {"magnetic_order": "antiferromagnetic", "kind_of_order_is_decided_in_this_method": true, "net_moment_μB_per_formula_unit": 0.0, "site_moments_μB": {"Fe": [3.41, -3.41], "O5": [0.11, -0.11]}, "list_of_orders": [{"order": "parallel spins", "energy_meV_per_magnetic_atom": 0}, {"order": "spins opposed in none of the Fe–Fe pairs at 2.99 Å, none at 5.16 Å, none at 5.19 Å and all at 12.40 Å", "energy_meV_per_magnetic_atom": 0.0}, {"order": "the ground state's order (spins opposed in 1/3 of the Fe–Fe pairs at 2.99 Å, 3/4 at 5.16 Å, half at 5.19 Å and 1/4 at 12.40 Å)", "energy_meV_per_magnetic_atom": 0.2}, {"order": "spins opposed in 2/3 of the Fe–Fe pairs at 2.99 Å, half at 5.16 Å, none at 5.19 Å and half at 12.40 Å", "energy_meV_per_magnetic_atom": 1.6}]}, "ground_state": {"method": "r²SCAN+U", "program": "dft", "energy_above_hull_meV_per_atom": 9}, "notes_on_the_results": {"notes": ["By their coarse meshes of k-points, the list's energies can be several meV off.", "The crystal's relaxation began in space group C2/m with 10 atoms in the primitive cell, and didn't keep that symmetry.", "The lowest calculated mixture of competing phases rests on the fitted energy of Fe, with which that metal's compounds are usually off by 0.1 eV for each of its atoms, and seldom by over 0.3. Alloys and other metal-rich compounds of Fe are left out in r²SCAN+U, and one of them might lower the mixture.", "Spins are opposed in all of the Fe–Fe pairs at 2.96 Å and in none at 3.00 Å. The spins form (010) layers 2.6 Å apart, two up and two down.", "This is the lowest state found from nine collinear starts. The list's distances and energies, per Fe, are from rougher runs with fewer k-points, on the structure relaxed from parallel spins. With the two compared states relaxed and with the full k-points, this state lies 3.0 meV per Fe below parallel spins. The list leaves out further states, from +2.1 up.", "The electrons with a U may settle in several states, and this is the lowest that a search found in this cell. The orbitals with a U have less symmetry than the starting structure, and the atoms were free to follow."]}}